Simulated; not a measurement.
{"formula": "TlLaZnSe3", "space_group": "Cmcm", "property": "Bader charges", "method": {"name": "r²SCAN+rVV10, with Bader's analysis of the density", "program": "our DFT code", "known_error": "In our tests on over 100 crystals, our DFT code's and VASP's mean charges of an element differed by 0.01 e in the median, and by about 0.3 e at most, in perchlorates, where our DFT code's match a calculation with all the electrons."}, "notes": ["A Bader charge is not an oxidation state: in a salt it's usually smaller, and in an alloy it also counts how the atoms share the space.", "Our own script averages the atoms' charges, and gives any maximum of the density on a bond between two like atoms of a non-metal or metalloid to those atoms.", "The values leave out spin–orbit coupling.", "The remaining notes are on the crystal's structure and ground state.", "The gap in r²SCAN+rVV10 is typically 20 to 30% too narrow, by our tests."], "structure": {"cell": {"a": 4.253, "b": 14.16, "c": 11.435}, "sites": [["Tl", "4c", 0, 0.2511, 0.25], ["La", "4a", 0, 0, 0], ["Zn", "4c", 0, 0.5394, 0.25], ["Se", "4c", 0, 0.9352, 0.25], ["Se", "8f", 0, 0.3641, 0.5739]], "relaxed_in": "r²SCAN+rVV10", "starting_structure": "a calculated one from the Open Quantum Materials Database"}, "values": {"mean_charges_e": {"Tl": 0.61, "La": 1.83, "Zn": 0.7, "Se": -1.05}, "mean_basin_volumes_Å3": {"Tl": 31.1, "La": 21.6, "Zn": 14.5, "Se": 35.0}}, "ground_state": {"method": "r²SCAN+rVV10", "program": "our DFT code", "energy_above_hull_meV_per_atom": 42, "magnetic_order": "none"}, "run_times": {"this_property": ["Our DFT code, r²SCAN+rVV10 single point with Bader charges (12 atoms, 108 k-points): 54 s on 4 vCPUs (Intel Xeon)."]}}